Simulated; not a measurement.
{"formula": "IrZn2Ga", "space_group": "P6_3/mmc", "property": "electric field gradients and quadrupole couplings", "method": {"name": "r²SCAN", "program": "dft", "known_error": "These runs use's own PAW data, which differ from the ground state's."}, "notes": ["The gradients are for atoms at rest. Vzz is the tensor's principal value of largest size. A coupling is the size of eQVzz/h, for the isotope's tabulated quadrupole moment Q (Stone, IAEA, INDC(NDS)-0833, 2021).", "Spin–orbit coupling is left out, which can move the gradients at and beside Ir. In our tests it moved some heavy elements' by next to nothing, and Bi's in Bi₂Se₃ by over half."], "caution": "Some of these results are doubtful; see the notes after them.", "values": {"sites": {"Ir": {"Vzz_1e21_V_per_m2": -15.6, "asymmetry": 0.0, "Vzz_axis": "along c (towards a neighbouring Zn)", "isotope": "191Ir", "quadrupole_coupling_size_MHz": 308, "highest_NQR_line_MHz": 154}, "Zn": {"Vzz_1e21_V_per_m2": -4.18, "asymmetry": 0.0, "isotope": "67Zn", "quadrupole_coupling_size_MHz": 12.3, "highest_NQR_line_MHz": 3.7}, "Ga": {"Vzz_1e21_V_per_m2": 17.5, "asymmetry": 0.0, "isotope": "69Ga", "quadrupole_coupling_size_MHz": 72.4, "highest_NQR_line_MHz": 36.2}}}, "structure": {"cell": {"a": 4.205, "c": 8.02}, "sites": [["Ir", "2c", "1/3", "2/3", 0.25], ["Zn", "4f", "1/3", "2/3", 0.5742], ["Ga", "2b", 0, 0, 0.25]], "relaxed_in": "r²SCAN", "starting_structure": "a calculated one from the Alexandria database"}, "ground_state": {"method": "r²SCAN", "program": "dft", "energy_above_hull_meV_per_atom": 28, "magnetic_order": "none"}, "notes_on_the_results": {"notes": ["At Ir, a coarser mesh of k-points changes the gradient by 7%.", "By Löwdin's projections in the DFT code, Ir's d orbitals hold 8.43 electrons, and dxy + dx²−y² − (dxz + dyz)/2 − dz² is −0.13, with z along the axis of Vzz. These counts move charge from anions to cations, so they compare only between sites with like neighbours, and to about 0.03 electron. A positive imbalance makes Vzz more positive, but uneven p orbitals, which aren't counted, often outweigh it.", "The gradient at Ir is less sure than the known error says.", "At Zn and Ga, a coarser mesh of k-points may change the gradient by up to a quarter, or by 0.04 × 10²¹ V/m² where it is small."]}, "run_times": {"this_property": ["r²SCAN single point with electric field gradients (8 atoms, 3,630 k-points): 66 s on 4 vCPUs (Intel Xeon).", "r²SCAN single point with electric field gradients on a coarser k-mesh as a check (8 atoms, 1,800 k-points): 18 s on 4 vCPUs (Intel Xeon).", "r²SCAN single point (8 atoms, 864 k-points): 20 s on 4 vCPUs (AMD EPYC).", "Together these used 6.9 vCPU-minutes."]}}